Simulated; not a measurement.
{"formula": "CrNi2Zn", "space_group": "P4/mmm", "property": "relaxed structure and formation energy", "method": {"name": "r²SCAN", "program": "dft", "known_error": "On magnetic metals in our tests, it missed measured formation enthalpies by 0.08 eV per atom and volumes by 2% on average. Its competing phases and elements may have used any of our builds. Put on one zero, their energies agreed within 0.13 meV per atom in nine of ten, but about one magnetic run in fifty ended in another state."}, "notes": ["A learned potential took the relaxation's first steps, and DFT finished it. No distortion of lower symmetry was looked for, except any that an order of spins or orbitals brings, so the crystal may be unstable against one.", "The hull is built from a list of measured and predicted phases of these elements, in the same method. Most of those were relaxed by a learned potential and then loosely by DFT, which in a few left the potential's cell as it was.", "In our tests the cohesive energies of 22 transition metals missed by 0.4 eV per atom on average, and a compound carries its elements' errors in proportion.", "The states at the Fermi level are averaged over about 0.1 eV.", "The formation energy is relative to antiferromagnetic bcc Cr, ferromagnetic fcc Ni and hcp Zn.", "r²SCAN puts the magnetic metals Cr, Fe and Co too low in energy beside many of their compounds, so one that has been made can seem unstable, most of all where that element is among its competing phases. In our tests, the formation energies of CoSb, Co₂P, Zr₂Co, HfCo₂, FeGe, FeSi and Cr₃Si lay about 0.1 to 0.2 eV per atom above measured ones, but those of Pt's alloys with Cr or Fe (CrPt₃, FePt, FePt₃ and Fe₃Pt) lay about as far below.", "r²SCAN can give a metal moments that are too large, or that the real one lacks, and can choose the wrong order."], "values": {"formation_energy_eV_per_atom": -0.121, "energy_above_hull_meV_per_atom": 6, "cohesive_energy_eV_per_atom": 3.69, "band_gap_eV": 0.0, "states_at_fermi_level_per_eV_per_atom": 0.68, "unenhanced_sommerfeld_coefficient_mJ_per_K2_per_mol_of_atoms": 1.6, "density_g_per_cm3": 8.39, "volume_Å3_per_atom": 11.61, "magnetic_order": "antiferromagnetic", "kind_of_order_is_decided_in_this_method": true, "net_moment_μB_per_formula_unit": 0.0, "dimensions_of_bonding": 3, "is_polar": false, "nearest_neighbours_Å": {"Ni–Zn": 2.51, "Cr–Ni": 2.54}, "neighbours": {"Cr": "8 Ni at 2.54 Å and 4 Cr at 2.58 Å [cuboctahedron]", "Ni": "4 Zn at 2.51 Å, 4 Cr at 2.54 Å and 4 Ni at 2.58 Å [cuboctahedron]", "Zn": "8 Ni at 2.51 Å and 4 Zn at 2.58 Å [cuboctahedron]"}, "shortest_distances_of_other_pairs_Å": {"Cr–Zn": 3.49}, "lowest_mixture_of_other_formulas": [{"formula": "NiZn", "space_group": "P4/mmm", "share_of_atoms": 0.5, "formation_energy_eV_per_atom": -0.254, "structure_is_from": "the Materials Project"}, {"formula": "Cr", "share_of_atoms": 0.25}, {"formula": "Ni", "share_of_atoms": 0.25}], "energy_above_that_mixture_meV_per_atom": 6}, "structure": {"cell": {"a": 2.581, "c": 6.976}, "sites": [["Cr", "1a", 0, 0, 0], ["Ni", "2h", 0.5, 0.5, 0.2533], ["Zn", "1b", 0, 0, 0.5]], "relaxed_in": "r²SCAN", "before_relaxation": {"source": "a calculated one from the Alexandria database", "space_group": "P4/mmm", "cell": {"a": 2.541, "c": 7.184}, "sites": [["Cr", "1a", 0, 0, 0], ["Ni", "2h", 0.5, 0.5, 0.2421], ["Zn", "1b", 0, 0, 0.5]]}}, "notes_on_the_results": {"notes": ["Another structure of this formula, one built by analogy with a form of MnNi₂Zn, in space group Fm-3m, lies 50 meV per atom above the crystal."]}, "run_times": {"relaxation_and_ground_state": ["The learned potential PET-OMat, first guess at the structure, which DFT may not use (4 atoms): 7 s on 4 vCPUs (Intel Xeon).", "r²SCAN single point, 33 runs: from 4 s (4 atoms, 726 k-points, light settings) to 24 s (8 atoms, 864 k-points, spin-polarised) on 4 vCPUs (AMD EPYC), summing to 5.7 min.", "r²SCAN single point, 3 runs (16 atoms, spin-polarised, light settings): from 10 s (250 k-points) to 24 s (192 k-points) on 16 vCPUs (AMD EPYC), summing to 47 s.", "r²SCAN relaxation, 3 runs (4 atoms, spin-polarised): from 18 s (810 k-points, 4 steps) to 40 s (784 k-points, 12 steps) on 4 vCPUs (AMD EPYC), summing to 79 s.", "r²SCAN relaxation, 8 runs (spin-polarised): from 9 s (8 atoms, 392 k-points, 2 steps) to 27 s (8 atoms, 392 k-points, 13 steps) on 16 vCPUs (AMD EPYC), summing to 2.3 min.", "r²SCAN single point with band energies (8 atoms, 968 k-points, bands at 234 k-points, spin-polarised): 11 s on 16 vCPUs (AMD EPYC).", "Together these used 81 vCPU-minutes."]}}